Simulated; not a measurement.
{"formula": "Ca2FeTeO6", "space_group": "P-1", "property": "band gap", "method": {"name": "HSE06, without phonons or spin–orbit coupling, but for the values that name the coupling", "program": "dft", "known_error": "In our tests on 44 magnetic insulators of 3d metals, HSE06 missed the measured gap, mostly an edge of absorption, by 0.7 eV on average, and was usually too wide."}, "notes": ["Those differ slightly, which adds to the error of any difference between the runs, and can by itself fail a check.", "Whether the gap is direct is judged in the zone of the magnetic cell, which is twice as large as the crystal's primitive cell and folds its bands.", "That is with the moments along c, and is only an estimate, since a magnet's band edges may be other states in the two methods.", "The remaining notes are on the crystal's structure and ground state.", "r²SCAN+U can choose the wrong magnetic order, or give one to a crystal that really has none."], "values": {"band_gap_eV": 2.29, "gap_type": "direct", "least_direct_gap_eV": 2.29, "band_gap_with_spin_orbit_eV": 2.3, "sizes_of_the_largest_moments_within_atomic_spheres_μB": {"Fe": 3.41}}, "structure": {"cell": {"a": 5.531, "b": 5.502, "c": 5.529, "alpha": 118.97, "beta": 91.73, "gamma": 118.85}, "sites": [["Ca", "2i", 0.2704, 0.5022, 0.7416], ["Fe", "1a", 0, 0, 0], ["Te", "1f", 0.5, 0, 0.5], ["O", "2i", 0.1653, 0.538, 0.2834], ["O", "2i", 0.309, 0.1098, 0.3111], ["O", "2i", 0.3334, 0.1224, 0.8023]], "relaxed_in": "r²SCAN+U (U = 2.5 eV on Fe)", "starting_structure": "a calculated one from the Alexandria database"}, "ground_state": {"method": "r²SCAN+U", "program": "dft", "energy_above_hull_meV_per_atom": 56, "band_gap_eV": 1.79, "band_gap_with_spin_orbit_eV": 1.8, "magnetic_order": "antiferromagnetic"}, "notes_on_the_results": {"notes": ["The gap with spin–orbit coupling is HSE06's, plus the 0.01 eV that the coupling adds to the gap in r²SCAN+U on this structure."]}, "run_times": {"this_property": ["HSE06 single point with band energies (20 atoms, 36 k-points, bands at 7 k-points, spin-polarised): 82 s on 16 vCPUs (AMD EPYC).", "PBEsol+U single point, 2 runs (20 atoms, 12 k-points, spin-polarised): 8 to 13 s each on 4 vCPUs (AMD EPYC).", "PBEsol+U search for the lowest filling of the orbitals (20 atoms, 12 k-points, spin-polarised, light settings): 11 s on 4 vCPUs (AMD EPYC).", "HSE06 single point with band energies (20 atoms, 36 k-points, bands at 7 k-points, spin-polarised): 6.2 min on 16 vCPUs (AMD EPYC).", "Together these used 2.0 vCPU-hours."]}}